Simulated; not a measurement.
{"formula": "Ti5Ni4P4", "space_group": "I4/m", "property": "optical response and colour of a metal", "method": {"name": "r²SCAN", "program": "dft", "known_error": "In our tests on 21 metals, its reflectance near 633 nm missed the measured one by 4 percentage points in the median, but by 19 to 28 in copper, TiN and AuAl₂, and in an earlier test by 38 in VN."}, "notes": ["The spectrum is that of independent particles, without local fields or spin–orbit coupling. The free electrons' damping isn't calculated, but taken as 0.1 eV. The transitions between bands are smeared by 0.1 eV, and their lifetimes, which would smooth peaks and dips, are left out.", "A reflectance is a flat surface's at normal incidence, and the colour is that of its mirror reflection in daylight. They and ε are means over polarisations. The film is free-standing and has that mean ε, and the sunlight is AM1.5G. The sphere is far smaller than the wavelength, and a value for a range is a mean over photon energy.", "The lowest plasmon is taken as the first energy at which ε₁ rises through zero with an ε₂ under 2, or under 5 if that zero is sharp. The strongest peak of energy loss can lie far higher. Over 8 eV ε₁ often grazes zero, so the plasmon can be many eV wide, and another zero could have counted. Its energy hasn't been tested against measurement."], "values": {"unscreened_plasma_energy_of_free_electrons_eV": 2.82, "least_unscreened_plasma_energy_over_polarisations_eV": 2.59, "polarisation_of_plasmon_and_onset": "along c", "lowest_plasmon_eV": 20.26, "interband_onset_eV": null, "reflectance_percent": {"450 nm": 48, "550 nm": 46, "633 nm": 50, "650 nm": 51}, "permittivity_at_633_nm": {"ε1": 1.3, "ε2": 17}, "interband_ε2": {"0.5 eV": 69, "0.75 eV": 42, "1 eV": 33, "1.25 eV": 29, "1.5 eV": 22, "2 eV": 17, "3 eV": 14, "5 eV": 9.9}, "colour_CIELAB": {"L*": 74, "a*": 3, "b*": 0, "C*": 3}, "sunlight_absorbed_by_an_opaque_piece_percent": 45, "daylight_through_a_10_nm_film_percent": 28, "width_of_hyperbolic_range_eV": 0.0, "absorption_of_a_small_sphere_in_water_um2_per_um3": {"400 to 700 nm": 14, "700 to 1350 nm": 5.7}, "mean_interband_ε2_from_800_to_2500_nm": 36}, "structure": {"cell": {"a": 9.739, "c": 3.486}, "sites": [["Ti", "2a", 0, 0, 0], ["Ti", "8h", 0.2997, 0.3723, 0], ["Ni", "8h", 0.1082, 0.5836, 0], ["P", "8h", 0.059, 0.252, 0]], "relaxed_in": "r²SCAN", "starting_structure": "a calculated one, made by putting other elements into a structure from the Materials Project or the Crystallography Open Database and relaxing it with the learned potential PET-OMat"}, "ground_state": {"method": "r²SCAN", "program": "dft", "energy_above_hull_meV_per_atom": 3, "magnetic_order": "none"}, "notes_on_the_results": {"notes": ["The free electrons' plasma energy is 2.82 eV (2.6 across c and 3.2 along c). The plasmon is given for light polarised along c, where the crystal conducts best. That polarisation's ε₁ first rises through zero at 0.84 eV, but with an ε₂ of 31 that is too damped to count as a plasmon. The lowest zero that is sharp, or has little loss, is the plasmon at 20.26 eV.", "For light polarised along c, the ε₂ of the transitions between bands is already over 1 at 0.3 eV, the lowest energy that is looked at, so no onset is given. A clear window, in which it stays under 1 just above the plasmon, is looked for only where the plasmon lies under 5 eV.", "At 633 nm, depending on the polarisation, it reflects 49% across c and 52% along c, a contrast of 3 points.", "The absorption of a small sphere of it in water has no strong, clear peak between 0.5 and 5 eV, but rises to 49 μm² per μm³ by 5 eV. The sphere's plasmon needs ε₁ near −3.5 and a small ε₂.", "From 6.32 eV to 6.75 eV, ε₁ is negative for one polarisation and positive for another, and that is the widest of several such stretches. But to count as hyperbolic it has to be larger in size than ε₂ in both, and no such range is 0.05 eV wide. Within that stretch it comes nearest at 6.56 eV, where ε is 0.30 + 6.6i across c and −0.32 + 7.2i along c."]}, "run_times": {"this_property": ["r²SCAN single point with independent-particle optics (13 atoms, 375 k-points, 175 bands, k·p interpolation between the k-points): 1.7 min on 4 vCPUs (AMD EPYC)."]}}